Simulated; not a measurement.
{"material": "amorphous Ga₀.₆Zr₀.₄O₁.₄₆N₀.₁₆ on monolayer WSe₂", "family": "amorphous insulators on monolayer channels", "design": {"channel": "WSe2", "host": "Ga", "guest": "Zr", "share": 0.4, "nitrogen": 0.1}, "what": "one periodic stack of amorphous Ga₀.₆Zr₀.₄O₁.₄₆N₀.₁₆ and monolayer WSe₂, with two interfaces", "formula": "Ga30W12Zr20H8N8O77Se24", "method": "A stack is periodic, with one perfect trigonal prismatic sheet of 12 formula units between the two faces of a film of the insulator. The film was melted and quenched alone by the learned potential PET-MAD, with every mass set to 25 u, and four hydrogens on each face, which extra anions balance (two H₂O in an oxide). Restraints kept it within 21 Å, the anions apart, and each hydrogen on an anion near its face. That potential, with D3's dispersion, laid the sheet on the film and set the stack's height. Then r²SCAN+rVV10 relaxed its atoms for up to about eight steps at Γ, and r²SCAN at one other k-point lined up the sheet and the film's middle by the potentials at their atoms. The insulator's edges are medians over 6 cells of the glass alone, which PET-MAD quenched and r²SCAN relaxed. They are from PBE0 with 1/ε∞ of exact exchange, in one snapshot of PET-MAD's zero-point and 300 K vibrations. The sheet is cut from the 2H crystal, as r²SCAN+rVV10 relaxes that. Its edges are the free sheet's in HSE06, each moved as spin–orbit coupling moves r²SCAN's. The code is our DFT code, but for the crystal, the spin–orbit shifts and the glass's ε∞, which are VASP's.", "check_against_measurements": {"summary": "This method failed its check, against 20 barriers for holes by photoemission on MoS₂ and WS₂ of one or more layers. A change of insulator was 1.31 eV off (root mean square), where 0.5 was allowed and predicting no change gives 1.28. The values were 1.0 eV off, and the worst, one each of TiO₂ and ZnO, 2.5 eV. Three changes of channel on silica were 0.95 eV off, against 0.57. Six conduction edges by internal photoemission were from 0.4 eV too low to 1.4 eV too high. These figures are from before hydrogen was tethered to the anions in the melt. The channel's gap, which the barrier for electrons subtracts, is unchecked, as are the density, the permittivity and the bonds.", "properties": {}}, "caveats": ["The barriers rest on the dipoles of the film's faces, which the potential and the assumed amount of hydrogen set, and the standard errors leave that out. The potential feels no long-range field, and nothing keeps a film unpolarised. So a stack's barriers are for the film's middle, between faces whose own can differ by 2 eV. An insulator that is grown on a sheet may meet it quite differently, and its screening of the sheet's gap isn't included.", "A stack has a gap if r²SCAN gives it over 0.3 eV at its one k-point. The others are averaged in, and the mean is unsound if they are the majority.", "By our own rule, a cell is partly crystallised if its cations' strongest Bragg peak is over half a perfect crystal's. Glassy ones have 0.15 to 0.4 of it, and some lie between.", "The hybrid's gaps of these glasses can miss those of real films by about 2 eV either way. Silica's is 9.9 eV against a measured 8.9 (Afanas'ev and Stesmans, 2000).", "The quick quench leaves defects in some films, such as molecules of water, or silicon with under four anions."], "this_stack": {"electron_barrier_ev": 0.801, "hole_barrier_ev": 2.314, "r2scan_gap_at_one_k_point_ev": 2.308}, "mean_of_all_stacks": {"electron_barrier_ev": 0.635, "hole_barrier_ev": 2.481, "percent_with_a_gap": 100.0}, "partly_crystallised": false, "strongest_bragg_peak_of_the_cations": 0.185, "closest_pair_across_without_hydrogen": {"atoms": "Se–O", "angstrom": 3.15}, "hydrogens_on_no_anion": 0, "oxygens_with_two_or_more_hydrogens": 0, "quench_ps": 15.0, "structure_from_learned_potential": {"lattice_angstrom": [[11.424, 0.0, 0.0], [-5.712, 9.894, 0.0], [0.0, 0.0, 27.903]], "sites_fractional": [["W", 0.1669, 0.6535, 0.0582], ["Se", 0.8336, 0.32, 0.9978], ["Se", 0.8337, 0.3191, 0.1156], ["W", 0.3347, 0.9868, 0.0585], ["Se", 0.001, 0.6543, 0.9983], ["Se", 0.9992, 0.6522, 0.1176], ["W", 0.1669, 0.1542, 0.0583], ["Se", 0.8337, 0.82, 0.9985], ["Se", 0.8334, 0.8206, 0.118], ["W", 0.3323, 0.4862, 0.0585], ["Se", 0.0008, 0.1526, 0.9981], ["Se", 0.0002, 0.1541, 0.1175], ["W", 0.5002, 0.8211, 0.0586], ["Se", 0.168, 0.4877, 0.9982], ["Se", 0.1655, 0.4862, 0.1179], ["W", 0.5003, 0.3205, 0.058], ["Se", 0.1671, 0.9861, 0.9998], ["Se", 0.167, 0.9871, 0.1178], ["W", 0.6677, 0.654, 0.0583], ["Se", 0.3333, 0.3203, 0.9987], ["Se", 0.3342, 0.3203, 0.1179], ["W", 0.8335, 0.9869, 0.058], ["Se", 0.4998, 0.6537, 1.0], ["Se", 0.5002, 0.6534, 0.1179], ["W", 0.6659, 0.1522, 0.0573], ["Se", 0.3341, 0.8205, 0.9987], ["Se", 0.3331, 0.8199, 0.1181], ["W", 0.834, 0.4876, 0.0574], ["Se", 0.4994, 0.1534, 0.9983], ["Se", 0.5015, 0.1548, 0.1176], ["W", 0.9993, 0.8192, 0.0584], ["Se", 0.6666, 0.4873, 0.9983], ["Se", 0.6676, 0.4867, 0.1172], ["W", 0.0014, 0.32, 0.0573], ["Se", 0.6665, 0.9856, 0.9982], ["Se", 0.6674, 0.9879, 0.1177], ["Zr", 0.3029, 0.8897, 0.569], ["N", 0.4562, 0.4806, 0.4288], ["O", 0.0235, 0.2889, 0.4553], ["Zr", 0.3315, 0.2837, 0.7098], ["O", 0.8532, 0.8682, 0.5179], ["O", 0.1109, 0.612, 0.772], ["Ga", 0.2684, 0.1165, 0.4621], ["Ga", 0.4049, 0.0548, 0.3684], ["O", 0.8153, 0.4383, 0.2143], ["N", 0.2942, 0.5402, 0.6179], ["O", 0.292, 0.67, 0.707], ["O", 0.0249, 0.2306, 0.868], ["O", 0.0658, 0.8334, 0.4577], ["O", 0.6102, 0.1521, 0.4877], ["O", 0.4635, 0.4173, 0.5727], ["Ga", 0.8355, 0.7074, 0.7665], ["Zr", 0.3873, 0.0364, 0.7564], ["O", 0.0259, 0.4769, 0.6771], ["Ga", 0.4847, 0.2793, 0.8048], ["N", 0.7234, 0.686, 0.7132], ["Ga", 0.823, 0.7684, 0.6561], ["Ga", 0.6835, 0.1419, 0.7531], ["O", 0.5425, 0.7697, 0.6667], ["O", 0.2663, 0.8777, 0.3505], ["O", 0.1014, 0.0871, 0.4993], ["O", 0.3315, 0.8689, 0.7882], ["Zr", 0.5352, 0.3581, 0.2993], ["O", 0.3355, 0.5379, 0.5012], ["O", 0.0007, 0.2514, 0.6467], ["Ga", 0.152, 0.4221, 0.6617], ["O", 0.7185, 0.3381, 0.3107], ["O", 0.2101, 0.7335, 0.621], ["O", 0.7267, 0.6588, 0.6025], ["O", 0.8882, 0.3366, 0.3851], ["O", 0.2826, 0.2772, 0.6388], ["O", 0.2537, 0.0138, 0.5277], ["O", 0.9836, 0.8972, 0.3494], ["Zr", 0.8765, 0.7021, 0.3497], ["O", 0.0001, 0.6504, 0.375], ["Ga", 0.8739, 0.4489, 0.2757], ["N", 0.8632, 0.4332, 0.4855], ["O", 0.5177, 0.4119, 0.7606], ["Zr", 0.5291, 0.9649, 0.449], ["O", 0.7673, 0.0812, 0.7902], ["O", 0.0009, 0.8435, 0.7779], ["Zr", 0.3454, 0.6091, 0.4349], ["O", 0.4476, 0.9152, 0.519], ["Ga", 0.8592, 0.3009, 0.6463], ["Ga", 0.906, 0.3801, 0.5415], ["O", 0.6331, 0.4373, 0.5133], ["Ga", 0.0973, 0.0166, 0.7604], ["Zr", 0.6623, 0.4223, 0.5869], ["N", 0.4524, 0.6349, 0.7739], ["O", 0.4382, 0.348, 0.8547], ["O", 0.5688, 0.1841, 0.7927], ["Ga", 0.0387, 0.6097, 0.5983], ["O", 0.5503, 0.7845, 0.426], ["O", 0.8299, 0.9414, 0.656], ["Zr", 0.2546, 0.1954, 0.5642], ["Ga", 0.7014, 0.7609, 0.5574], ["Zr", 0.2444, 0.5275, 0.7692], ["O", 0.3073, 0.0346, 0.6172], ["Ga", 0.2231, 0.4752, 0.5534], ["Ga", 0.6507, 0.4904, 0.7108], ["O", 0.0205, 0.1769, 0.3406], ["O", 0.0139, 0.4238, 0.289], ["O", 0.115, 0.0735, 0.6951], ["O", 0.6342, 0.3921, 0.6577], ["O", 0.7145, 0.1234, 0.6305], ["Ga", 0.4068, 0.4664, 0.6251], ["O", 0.4461, 0.1666, 0.3204], ["Ga", 0.9785, 0.4237, 0.4439], ["O", 0.0045, 0.3636, 0.7832], ["O", 0.584, 0.0867, 0.3861], ["O", 0.7644, 0.6893, 0.4128], ["Ga", 0.3635, 0.7281, 0.6448], ["O", 0.6726, 0.8993, 0.5752], ["Ga", 0.7055, 0.2701, 0.371], ["Ga", 0.0276, 0.0547, 0.3803], ["Zr", 0.04, 0.8872, 0.5214], ["O", 0.5463, 0.3829, 0.2293], ["O", 0.1533, 0.2909, 0.5543], ["Zr", 0.2144, 0.2291, 0.8428], ["N", 0.2898, 0.1547, 0.7814], ["Ga", 0.5493, 0.6726, 0.7179], ["O", 0.0802, 0.7597, 0.5571], ["O", 0.6087, 0.6654, 0.5045], ["N", 0.8608, 0.4381, 0.6008], ["O", 0.8991, 0.9986, 0.4297], ["Ga", 0.4812, 0.4646, 0.4984], ["Zr", 0.5095, 0.109, 0.6466], ["O", 0.0517, 0.1258, 0.7945], ["Zr", 0.1613, 0.7691, 0.4158], ["O", 0.7892, 0.2824, 0.7112], ["Ga", 0.6796, 0.3348, 0.475], ["O", 0.1419, 0.5821, 0.4363], ["O", 0.1933, 0.1083, 0.8937], ["O", 0.0869, 0.5121, 0.5523], ["O", 0.912, 0.6337, 0.2816], ["O", 0.671, 0.5434, 0.3357], ["O", 0.5202, 0.6536, 0.8853], ["Ga", 0.6603, 0.9354, 0.6396], ["Ga", 0.9378, 0.1925, 0.8071], ["O", 0.4183, 0.1735, 0.6972], ["O", 0.7186, 0.6547, 0.8209], ["O", 0.3488, 0.7957, 0.4299], ["N", 0.4693, 0.926, 0.616], ["Zr", 0.0488, 0.3544, 0.3473], ["O", 0.2336, 0.4588, 0.3817], ["O", 0.2271, 0.9095, 0.7086], ["O", 0.2737, 0.4304, 0.8263], ["Zr", 0.6405, 0.0592, 0.5502], ["Ga", 0.0012, 0.0903, 0.645], ["Zr", 0.4949, 0.5473, 0.8288], ["O", 0.6404, 0.3593, 0.4112], ["Zr", 0.7243, 0.8159, 0.453], ["O", 0.8095, 0.5306, 0.7519], ["Ga", 0.6159, 0.5134, 0.3994], ["Ga", 0.3189, 0.3504, 0.3865], ["O", 0.853, 0.1941, 0.5429], ["O", 0.2151, 0.3864, 0.7193], ["O", 0.9883, 0.7824, 0.6534], ["O", 0.3417, 0.0217, 0.4311], ["Ga", 0.2232, 0.7645, 0.7385], ["O", 0.7065, 0.989, 0.4835], ["O", 0.0759, 0.0288, 0.5987], ["O", 0.5407, 0.0344, 0.7134], ["O", 0.386, 0.3719, 0.3269], ["Zr", 0.9387, 0.461, 0.7417], ["O", 0.5839, 0.2148, 0.5822], ["Zr", 0.9428, 0.1259, 0.4912], ["O", 0.2081, 0.1665, 0.4051], ["O", 0.4745, 0.4926, 0.6856], ["O", 0.3629, 0.2676, 0.4999], ["Ga", 0.1456, 0.9455, 0.6549], ["H", 0.2202, 0.8759, 0.3215], ["H", 0.8837, 0.649, 0.2508], ["H", 0.629, 0.3936, 0.2151], ["H", 0.8306, 0.3779, 0.1946], ["H", 0.1829, 0.0567, 0.9222], ["H", 0.7593, 0.7174, 0.8471], ["H", 0.5142, 0.6685, 0.919], ["H", 0.0361, 0.3118, 0.8827]]}, "structure_after_r2scan": {"lattice_angstrom": [[11.424, 0.0, 0.0], [-5.712, 9.894, 0.0], [0.0, 0.0, 27.903]], "sites_fractional": [["W", 0.173, 0.5992, 0.0521], ["Se", 0.8399, 0.2658, 0.9923], ["Se", 0.8397, 0.2656, 0.1116], ["W", 0.3407, 0.9328, 0.0522], ["Se", 0.0064, 0.5992, 0.9922], ["Se", 0.0064, 0.5992, 0.112], ["W", 0.1733, 0.0999, 0.0523], ["Se", 0.8394, 0.7658, 0.9924], ["Se", 0.8401, 0.7659, 0.1122], ["W", 0.3396, 0.4321, 0.0527], ["Se", 0.0063, 0.099, 0.9923], ["Se", 0.0067, 0.0994, 0.1122], ["W", 0.5064, 0.7654, 0.0524], ["Se", 0.1735, 0.4324, 0.9923], ["Se", 0.1726, 0.4325, 0.1121], ["W", 0.5064, 0.2661, 0.0523], ["Se", 0.1735, 0.9324, 0.9928], ["Se", 0.1734, 0.9326, 0.1119], ["W", 0.6733, 0.599, 0.0525], ["Se", 0.3402, 0.2667, 0.9925], ["Se", 0.3399, 0.2657, 0.1125], ["W", 0.8401, 0.9327, 0.0523], ["Se", 0.5063, 0.5979, 0.9931], ["Se", 0.5066, 0.5989, 0.1125], ["W", 0.6727, 0.0989, 0.052], ["Se", 0.3402, 0.7657, 0.9923], ["Se", 0.3397, 0.7657, 0.1121], ["W", 0.8398, 0.4328, 0.0521], ["Se", 0.5065, 0.0997, 0.9922], ["Se", 0.5067, 0.0995, 0.1121], ["W", 0.0061, 0.7654, 0.0521], ["Se", 0.673, 0.4327, 0.9923], ["Se", 0.6733, 0.4325, 0.1121], ["W", 0.0066, 0.2656, 0.0521], ["Se", 0.6731, 0.9321, 0.9924], ["Se", 0.6731, 0.9326, 0.112], ["Zr", 0.3009, 0.9042, 0.5712], ["N", 0.4553, 0.4928, 0.4304], ["O", 0.0183, 0.2984, 0.4549], ["Zr", 0.3297, 0.2996, 0.7118], ["O", 0.8507, 0.8838, 0.5193], ["O", 0.1101, 0.6288, 0.7728], ["Ga", 0.2642, 0.1281, 0.4638], ["Ga", 0.4011, 0.0662, 0.37], ["O", 0.821, 0.4325, 0.214], ["N", 0.2933, 0.5541, 0.6196], ["O", 0.29, 0.6839, 0.7081], ["O", 0.027, 0.2491, 0.8713], ["O", 0.0621, 0.8444, 0.459], ["O", 0.6069, 0.1643, 0.4896], ["O", 0.4613, 0.4293, 0.5741], ["Ga", 0.8336, 0.7229, 0.7681], ["Zr", 0.3861, 0.0529, 0.7578], ["O", 0.0236, 0.492, 0.6793], ["Ga", 0.4825, 0.2954, 0.8071], ["N", 0.7219, 0.7001, 0.7145], ["Ga", 0.8211, 0.7836, 0.6577], ["Ga", 0.6818, 0.159, 0.7558], ["O", 0.5416, 0.7843, 0.6678], ["O", 0.2663, 0.8872, 0.3528], ["O", 0.0975, 0.0987, 0.5001], ["O", 0.3298, 0.8844, 0.7888], ["Zr", 0.5366, 0.37, 0.3002], ["O", 0.3334, 0.5504, 0.5031], ["O", 0.0001, 0.2679, 0.6481], ["Ga", 0.1509, 0.4394, 0.6637], ["O", 0.7175, 0.3491, 0.3119], ["O", 0.2085, 0.7454, 0.6218], ["O", 0.7252, 0.6737, 0.6039], ["O", 0.8815, 0.3462, 0.3873], ["O", 0.2819, 0.291, 0.6404], ["O", 0.2496, 0.026, 0.5294], ["O", 0.9824, 0.9088, 0.3507], ["Zr", 0.8738, 0.7137, 0.35], ["O", 0.9956, 0.6616, 0.3764], ["Ga", 0.8733, 0.4572, 0.2765], ["N", 0.8598, 0.446, 0.4878], ["O", 0.5173, 0.4278, 0.7628], ["Zr", 0.5246, 0.9755, 0.4511], ["O", 0.765, 0.1018, 0.795], ["O", 0.9996, 0.8604, 0.7781], ["Zr", 0.3419, 0.6192, 0.4368], ["O", 0.4464, 0.9299, 0.5217], ["Ga", 0.858, 0.3164, 0.6485], ["Ga", 0.9049, 0.3918, 0.5432], ["O", 0.6314, 0.4497, 0.515], ["Ga", 0.0956, 0.0351, 0.7626], ["Zr", 0.662, 0.4362, 0.5885], ["N", 0.4502, 0.6465, 0.7743], ["O", 0.4348, 0.3643, 0.8566], ["O", 0.5653, 0.1993, 0.7951], ["Ga", 0.0369, 0.6224, 0.599], ["O", 0.546, 0.7953, 0.427], ["O", 0.8289, 0.9576, 0.6574], ["Zr", 0.2541, 0.2099, 0.5661], ["Ga", 0.6991, 0.776, 0.5589], ["Zr", 0.2428, 0.5433, 0.7709], ["O", 0.3065, 0.0501, 0.6188], ["Ga", 0.2216, 0.4881, 0.5556], ["Ga", 0.6492, 0.5046, 0.7125], ["O", 0.0165, 0.1889, 0.3427], ["O", 0.0152, 0.4391, 0.2937], ["O", 0.1141, 0.0912, 0.6971], ["O", 0.6338, 0.4059, 0.6593], ["O", 0.7135, 0.139, 0.6325], ["Ga", 0.4049, 0.4793, 0.6265], ["O", 0.4477, 0.178, 0.3218], ["Ga", 0.972, 0.4341, 0.4455], ["O", 0.0041, 0.3809, 0.7861], ["O", 0.5791, 0.0972, 0.3888], ["O", 0.762, 0.7026, 0.4134], ["Ga", 0.3627, 0.7426, 0.646], ["O", 0.669, 0.9136, 0.5766], ["Ga", 0.7004, 0.28, 0.3723], ["Ga", 0.0251, 0.066, 0.3815], ["Zr", 0.0368, 0.8997, 0.5226], ["O", 0.5565, 0.4005, 0.2303], ["O", 0.1528, 0.3045, 0.556], ["Zr", 0.2131, 0.2467, 0.8453], ["N", 0.2882, 0.1719, 0.7826], ["Ga", 0.5473, 0.6854, 0.7185], ["O", 0.0776, 0.7733, 0.5589], ["O", 0.6075, 0.6784, 0.5061], ["N", 0.8599, 0.4512, 0.6021], ["O", 0.895, 0.0085, 0.4305], ["Ga", 0.4797, 0.4765, 0.4997], ["Zr", 0.5081, 0.1248, 0.6485], ["O", 0.0509, 0.1446, 0.7968], ["Zr", 0.1571, 0.7794, 0.4174], ["O", 0.7892, 0.2975, 0.7138], ["Ga", 0.6764, 0.3467, 0.4763], ["O", 0.1361, 0.5894, 0.4354], ["O", 0.1896, 0.1127, 0.8915], ["O", 0.0856, 0.5255, 0.5531], ["O", 0.9062, 0.6401, 0.2816], ["O", 0.6693, 0.5539, 0.3371], ["O", 0.513, 0.678, 0.8848], ["Ga", 0.6591, 0.9514, 0.6413], ["Ga", 0.9373, 0.2107, 0.8106], ["O", 0.4168, 0.1898, 0.6985], ["O", 0.7166, 0.6733, 0.8226], ["O", 0.3422, 0.8047, 0.4354], ["N", 0.4676, 0.9407, 0.6188], ["Zr", 0.0469, 0.3669, 0.3516], ["O", 0.2352, 0.4701, 0.3833], ["O", 0.2294, 0.9264, 0.709], ["O", 0.2732, 0.4487, 0.8284], ["Zr", 0.6389, 0.0747, 0.5518], ["Ga", 0.0005, 0.1068, 0.6465], ["Zr", 0.493, 0.5651, 0.8308], ["O", 0.6365, 0.3703, 0.4125], ["Zr", 0.7204, 0.8271, 0.4541], ["O", 0.8082, 0.5464, 0.7542], ["Ga", 0.6141, 0.5258, 0.4007], ["Ga", 0.3189, 0.3619, 0.3881], ["O", 0.8511, 0.2063, 0.5436], ["O", 0.213, 0.4017, 0.7211], ["O", 0.9872, 0.7997, 0.6558], ["O", 0.3364, 0.0329, 0.4324], ["Ga", 0.2221, 0.7801, 0.7389], ["O", 0.7036, 0.001, 0.4841], ["O", 0.0751, 0.0437, 0.6007], ["O", 0.5408, 0.052, 0.7155], ["O", 0.3875, 0.3824, 0.3286], ["Zr", 0.9372, 0.477, 0.7441], ["O", 0.5831, 0.2292, 0.5838], ["Zr", 0.9379, 0.1358, 0.4915], ["O", 0.2057, 0.178, 0.4065], ["O", 0.4736, 0.506, 0.6869], ["O", 0.3602, 0.2797, 0.5015], ["Ga", 0.1439, 0.9627, 0.6566], ["H", 0.2252, 0.8775, 0.3218], ["H", 0.8815, 0.6589, 0.2507], ["H", 0.6335, 0.4, 0.2155], ["H", 0.838, 0.3677, 0.1982], ["H", 0.1946, 0.0593, 0.9171], ["H", 0.7568, 0.7371, 0.8486], ["H", 0.5136, 0.7391, 0.9085], ["H", 0.038, 0.3288, 0.8873]]}, "definitions": "The barrier for holes is the channel's valence edge less the insulator's, and that for electrons is the insulator's conduction edge less the channel's. By our own rule, the glass's valence edge passes over one filled level for every 20 anions, which in oxides usually puts it 0.2 to 0.7 eV under the highest, and with nitrogen can put it further. Its conduction edge passes over up to as many empty levels that are spread over fewer than ten atoms.", "run_times": ["r²SCAN and HSE06 on the channel in our DFT code, 2 runs (3 to 12 atoms): 24 to 45 s each on 16 vCPUs (AMD EPYC, Intel Xeon).", "melt, quench and vibrations of the glass with PET-MAD, 6 runs (118 atoms): 2,119 to 3,354 s each on 4 vCPUs (AMD EPYC).", "r²SCAN relaxation of the glass in our DFT code, 6 runs (118 atoms): 194 to 654 s each on 16 vCPUs (AMD EPYC).", "levels of the glass in our DFT code, once with HSE06 and twice with dielectric-dependent PBE0, 6 runs (118 atoms): 356 to 758 s each on 16 vCPUs (AMD EPYC, Intel Xeon).", "melt and quench of the film with PET-MAD, 16 runs (143 atoms): 2,160 to 3,757 s each on 4 vCPUs (AMD EPYC).", "relaxation of the sheet on the film with PET-MAD and D3, 16 runs (179 atoms): 588 to 1,234 s each on 4 vCPUs (AMD EPYC).", "r²SCAN+rVV10 relaxation of the stack in our DFT code, 16 runs (179 atoms): 93 to 148 s each on 16 vCPUs (AMD EPYC, Intel Xeon)."]}